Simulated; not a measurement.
{"material": "amorphous B₆₃N₂₀H₁₇ at 2.378 g/cm³", "family": "covalent amorphous films", "design": {"base": "B", "second": "N", "second_percent": 20, "third": "H", "third_percent": 17, "fourth": null, "fourth_percent": 0, "packing": 89}, "nominal_atomic_percent": {"B": 63.0, "H": 17.0, "N": 20.0}, "method": "Learned potentials (NEPs) cooled 6 melts of about 115 atoms (starting temperature 3300 to 4000 K) at 7.2 to 33 K/ps, at the design's density. Of several coolings of each, the amorphous one of lowest energy was annealed by the learned potential PET-MAD. The amorphous ones were 5 from NEP89. r²SCAN+rVV10 then relaxed each glass's atoms at 0 K. Springs hindered gas molecules from forming while it was hot, and where there is Si they also hinder any O from bonding to C or H. The density is an input. So fast a quench leaves far more dangling bonds than a real film has, and the composition may really crystallise or unmix. VASP then calculated the cells in r²SCAN+rVV10 at one k-point, without spin. A cell counts as relaxed if no force is over 0.15 eV/Å. A learned potential proposes how the ions follow a strain or a field, and directions in which it slides are pinned. That can leave one cell's modulus a fifth too high. The moduli are Voigt's averages, an upper bound. Neighbours are counted within 0.4 Å of the sum of their covalent radii but not across four-membered rings, and their means are over the atoms other than hydrogen. The mean bond length averages each kind of bond's median, and leaves out bonds to hydrogen. The formation energy is from the elements' crystals and molecules, whose runs had their own cutoff and k-meshes, with no correction. The electrons' responses are plain r²SCAN's. The spectrum is of independent electrons on a finer mesh, with the empty bands raised by HSE06's shift. The index is at 633 nm, from ε∞ in a finite field, with that spectrum's dispersion. A defect's absorption can pull a cell's index below √ε∞.", "check_against_measurements": {"summary": "Against measurements on deposited films, at their measured densities, this method's mean error, and its root-mean-square error in a change, were: Young's modulus 15% high and 31% (9 cases, and 4 with no value); index 31% high and 76% (10 cases, and 7 with no value); dielectric constant κ 4% low and 23% (13 cases, and 1 with no value). Over amorphous materials of all sorts, they were 1% high and 2% for 50 bond lengths, and 1% high and 13% for 53 coordination numbers. The index did no better than predicting no change. No formation energy or thermal conductivity was compared.", "properties": {"Young's modulus": {"bar": "missed, with an error in a change of 31%, against a bar of 22% and 143% for predicting no change", "least_change_taken_as_resolved": "37%"}, "dielectric constant κ": {"bar": "missed, with an error in a change of 23%, against a bar of 15% and 40% for predicting no change", "least_change_taken_as_resolved": "27%"}, "mean bond length": {"bar": "missed, with an error in a change of 2.7% among films, against a bar of 2% and 22% for predicting no change", "least_change_taken_as_resolved": "4%"}, "mean coordination number": {"bar": "missed, with an error in a change of 13% (15% among films), against a bar of 10% and 69% for predicting no change", "least_change_taken_as_resolved": "17%"}}, "failed": {"refractive index": "an error in a change of 76%, against a bar of 3.5% and 18% for predicting no change"}}, "caution": "Some of these results are doubtful; see the notes after them.", "density_g_per_cm3": {"mean": 2.378, "standard_error": 0.0, "cells": 5}, "youngs_modulus_gpa": {"mean": 331.568, "standard_error": 8.064, "cells": 5}, "refractive_index": {"mean": 2.628, "standard_error": 0.178, "cells": 3}, "static_dielectric_constant": {"mean": 9.406, "standard_error": 0.734, "cells": 2}, "mean_coordination": {"mean": 4.776, "standard_error": 0.014, "cells": 5}, "mean_bond_length_angstrom": {"mean": 1.687, "standard_error": 0.005, "cells": 5}, "formation_energy_ev_per_atom": {"mean": -0.282, "standard_error": 0.012, "cells": 5}, "pressure_gpa": {"mean": 4.168, "standard_error": 0.708, "cells": 5}, "reuss_lower_bound_on_youngs_modulus_gpa": 313.508, "neighbours": {"B": {"B": {"number": 3.961, "median_distance_angstrom": 1.768}, "H": {"number": 0.204, "median_distance_angstrom": 1.201}, "N": {"number": 1.011, "median_distance_angstrom": 1.527}}, "H": {"B": {"number": 0.763, "median_distance_angstrom": 1.201}, "N": {"number": 0.392, "median_distance_angstrom": 1.026}}, "N": {"B": {"number": 3.183, "median_distance_angstrom": 1.527}, "H": {"number": 0.33, "median_distance_angstrom": 1.026}}}, "notes_on_the_results": {"known_limit": "A later test found that the cells of amorphous B₆₃N₂₀H₁₇ at 2.378 g/cm³ (a packing of 89) have partly unmixed. On average, N is 38% of the atoms in a cell's richer half and 3% in the other, where a random mix would give about 26% and 14%. The means over the cells may therefore depend on their size, and needn't be a uniform film's. ", "remarks": ["1 of the 6 melts ended with crystallites or stacked layers, and is left out.", "Cell 2 gave no ions' response. The learned potential, which proposes the ions' moves, kept sliding into other minima.", "Cell 4 gave no response to a field. Its ε∞ was very uneven or far too large, as a level in the gap can make it, and is left out.", "HSE06's highest filled and lowest empty levels at Γ, which may be a defect's, lie 0.83, 1.33, 1.38, 1.83 eV apart in the cells. It puts the six levels on each side of the gap 0.63 eV further apart, on average, than r²SCAN does.", "The cells' own indices are 2.247, 2.857, 2.744.", "These cells' mean spectrum absorbs at the index's wavelength (α is about 80,000 cm⁻¹), so that figure is the real part."]}, "run_times": ["melt and quenches on learned NEPs in LAMMPS, and an anneal on PET-MAD-S 1.6, 6 runs (114 to 116 atoms): 4,478 to 5,058 s each on 4 vCPUs (Intel Xeon).", "r²SCAN+rVV10 relaxation in VASP, 5 runs (114 to 116 atoms): 495 to 1,157 s each on 16 vCPUs (AMD EPYC).", "r²SCAN response to a field in VASP, 4 runs (114 to 116 atoms): 356 to 977 s each on 16 vCPUs (AMD EPYC, Intel Xeon).", "r²SCAN+rVV10 force constants in VASP, 3 runs (114 to 116 atoms): 516 to 598 s each on 16 vCPUs (AMD EPYC, Intel Xeon).", "r²SCAN+rVV10 elastic constants in VASP, 5 runs (114 to 116 atoms): 809 to 1,992 s each on 16 vCPUs (AMD EPYC, Intel Xeon).", "HSE06 levels in VASP, 4 runs (114 to 116 atoms): 58 to 84 s each on 16 vCPUs (AMD EPYC, Intel Xeon).", "r²SCAN optical spectrum in VASP, 4 runs (114 to 116 atoms): 276 to 293 s each on 16 vCPUs (AMD EPYC).", "r²SCAN+rVV10 force constants in VASP, with no result: 354 s on 16 vCPUs (AMD EPYC)."]}